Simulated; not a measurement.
{"series": "Wet etching of In(OH)₂(H₂O)–PH₂, with 2 further water molecules", "what_changes": "the etchant", "about": "These values are gathered from the members' own records, and the series may have further members that aren't given here. A pair of members is compared in the methods that have both. The methods disagree on it if two put it in opposite orders, each by more than any stated margin, and it's otherwise too close to tell if one is within that margin. Signs are counted likewise. A percentage is null where the mean size is within the margin. Agreement between methods doesn't show that they're right.", "quantities": [{"quantity": "the free-energy barrier at 25 °C, in kJ/mol, as the largest rise from the separate reactants, their complex or an intermediate", "methods_and_checks": ["Each cluster is a free molecule, whose name gives the bond that breaks after a dash, or as atoms 1 and 2 of its SMILES, and one step's rate isn't a film's etch rate. The functionals' values are def2-TZVPD single points by PySCF 2.15.1, in SMD water unless another continuum is named, on B3LYP-D4's structures, which a learned potential proposed, and with B3LYP-D4's vibrations. Any CCSD(T) is Psi4 1.11's DLPNO, with MP2's correction to the basis limit and ωB97M-V's solvation. The separate reactants are the cluster alone, and the etchant with its waters, each at 1 mol/L but for water, which is pure. Every method's barrier is along the path whose top is the lowest found by ωB97M-V, though it may start from a minimum beside that path, and every method's highest free energy is on that same path, which needn't be the lowest by the other methods. These calculations missed their check against measurements. ωB97M-V's barriers are 13 kJ/mol (17%) off on average for molecules in water, and order 49 of 53 clearly different pairs rightly, but its differences are about as far off as the measured ones are large. Against films' etch rates it's 27 kJ/mol (30%) off for Si, Ge and their compounds, and 44 (54%) too low for metals' oxides. It orders only 24 of 35 clear pairs of films rightly, and wrongly makes nitride faster than silica in dilute HF, and Ge slower than Si in H₂O₂.", "A metal starts with at most four neighbours here, fewer than it has in many solids, and so may react far more easily than its film. Its levels include its uptake of water, which is taken to be fast, so they aren't like for like with a nonmetal's. It can take up only the case's own few waters, which it shares with any second metal, so it may still have too few.", {"for": ["OH⁻", "H₃O⁺ (hydrolysis)"], "about": "Water's own path also runs in such a bath, so a barrier above water's doesn't mean that this etchant slows the step."}, {"for": ["H₂O₂, as an oxidant"], "about": "In our oxidations by peroxides, ωB97M-V is on average 14 kJ/mol (about 12% of the barrier) above CCSD(T) at 100 highest saddles whose O–O is over 1.7 Å, by up to 49, but on average level with it at 292 shorter ones. So a barrier with a long O–O is probably too high, and its choice between two mechanisms with unlike O–O lengths is unreliable."}, {"for": ["H₂O₂, as an oxidant"], "about": "The products' complex is the lowest oxidised form that was found, which may lie further steps beyond the last saddle."}], "members": [{"member": "water", "note": "Hydrolysis.", "ωB97M-V": 95.0, "PBE0-D3(BJ)": 83.4, "r²SCAN-D4": 79.4, "LC-ωPBE-D3(BJ)": 78.4, "CCSD(T)": 100.7, "ωB97M-V in C-PCM": 98.3}, {"member": "OH⁻", "note": "Hydrolysis. Its record lists a doubt.", "ωB97M-V": 103.7, "PBE0-D3(BJ)": 113.4, "r²SCAN-D4": 100.5, "LC-ωPBE-D3(BJ)": 109.6, "CCSD(T)": 108.6, "ωB97M-V in C-PCM": 108.7}, {"member": "H₃O⁺ (hydrolysis)", "note": "Hydrolysis.", "ωB97M-V": 91.1, "PBE0-D3(BJ)": 72.1, "r²SCAN-D4": 75.1, "LC-ωPBE-D3(BJ)": 71.0, "CCSD(T)": 89.3, "ωB97M-V in C-PCM": 96.8}, {"member": "HF", "note": "Binding first.", "ωB97M-V": 95.8, "r²SCAN-D4": 84.7, "LC-ωPBE-D3(BJ)": 80.0, "CCSD(T)": 99.1, "ωB97M-V in C-PCM": 98.2}, {"member": "H₂O₂, as an oxidant", "note": "Oxidation in several steps. Its record lists a doubt.", "ωB97M-V": 123.8, "PBE0-D3(BJ)": 102.5, "r²SCAN-D4": 72.5, "LC-ωPBE-D3(BJ)": 139.9, "ωB97M-V in C-PCM": 128.7}]}, {"quantity": "the path's highest free energy above the separate reactants at 25 °C, in kJ/mol", "methods_and_checks": ["Each cluster is a free molecule, whose name gives the bond that breaks after a dash, or as atoms 1 and 2 of its SMILES, and one step's rate isn't a film's etch rate. The functionals' values are def2-TZVPD single points by PySCF 2.15.1, in SMD water unless another continuum is named, on B3LYP-D4's structures, which a learned potential proposed, and with B3LYP-D4's vibrations. Any CCSD(T) is Psi4 1.11's DLPNO, with MP2's correction to the basis limit and ωB97M-V's solvation. The separate reactants are the cluster alone, and the etchant with its waters, each at 1 mol/L but for water, which is pure. Every method's barrier is along the path whose top is the lowest found by ωB97M-V, though it may start from a minimum beside that path, and every method's highest free energy is on that same path, which needn't be the lowest by the other methods. These calculations missed their check against measurements. ωB97M-V's barriers are 13 kJ/mol (17%) off on average for molecules in water, and order 49 of 53 clearly different pairs rightly, but its differences are about as far off as the measured ones are large. Against films' etch rates it's 27 kJ/mol (30%) off for Si, Ge and their compounds, and 44 (54%) too low for metals' oxides. It orders only 24 of 35 clear pairs of films rightly, and wrongly makes nitride faster than silica in dilute HF, and Ge slower than Si in H₂O₂.", "A metal starts with at most four neighbours here, fewer than it has in many solids, and so may react far more easily than its film. Its levels include its uptake of water, which is taken to be fast, so they aren't like for like with a nonmetal's. It can take up only the case's own few waters, which it shares with any second metal, so it may still have too few.", {"for": ["OH⁻", "H₃O⁺ (hydrolysis)"], "about": "Water's own path also runs in such a bath, so a barrier above water's doesn't mean that this etchant slows the step."}, {"for": ["H₂O₂, as an oxidant"], "about": "In our oxidations by peroxides, ωB97M-V is on average 14 kJ/mol (about 12% of the barrier) above CCSD(T) at 100 highest saddles whose O–O is over 1.7 Å, by up to 49, but on average level with it at 292 shorter ones. So a barrier with a long O–O is probably too high, and its choice between two mechanisms with unlike O–O lengths is unreliable."}, {"for": ["H₂O₂, as an oxidant"], "about": "The products' complex is the lowest oxidised form that was found, which may lie further steps beyond the last saddle."}], "members": [{"member": "water", "ωB97M-V": 95.0, "PBE0-D3(BJ)": 72.6, "r²SCAN-D4": 66.6, "LC-ωPBE-D3(BJ)": 78.0, "CCSD(T)": 100.7, "ωB97M-V in C-PCM": 84.5}, {"member": "OH⁻", "ωB97M-V": 59.5, "PBE0-D3(BJ)": 66.5, "r²SCAN-D4": 51.7, "LC-ωPBE-D3(BJ)": 67.5, "CCSD(T)": 60.8, "ωB97M-V in C-PCM": 37.6}, {"member": "H₃O⁺ (hydrolysis)", "ωB97M-V": 40.0, "PBE0-D3(BJ)": 30.6, "r²SCAN-D4": 24.9, "LC-ωPBE-D3(BJ)": 27.1, "CCSD(T)": 43.6, "ωB97M-V in C-PCM": 26.8}, {"member": "HF", "ωB97M-V": 64.8, "r²SCAN-D4": 45.4, "LC-ωPBE-D3(BJ)": 51.5, "CCSD(T)": 74.1, "ωB97M-V in C-PCM": 60.4}, {"member": "H₂O₂, as an oxidant", "ωB97M-V": 119.5, "PBE0-D3(BJ)": 94.9, "r²SCAN-D4": 54.5, "LC-ωPBE-D3(BJ)": 139.2, "ωB97M-V in C-PCM": 110.3}]}, {"quantity": "the free energy of the whole reaction with the neutral reagent, between separate molecules with no explicit water at 25 °C, in kJ/mol", "methods_and_checks": ["Each cluster is a free molecule, whose name gives the bond that breaks after a dash, or as atoms 1 and 2 of its SMILES, and one step's rate isn't a film's etch rate. The functionals' values are def2-TZVPD single points by PySCF 2.15.1, in SMD water unless another continuum is named, on B3LYP-D4's structures, which a learned potential proposed, and with B3LYP-D4's vibrations. Any CCSD(T) is Psi4 1.11's DLPNO, with MP2's correction to the basis limit and ωB97M-V's solvation. The separate reactants are the cluster alone, and the etchant with its waters, each at 1 mol/L but for water, which is pure.", "Against eight measured equilibria, ωB97M-V's net reactions are 28 kJ/mol (109%) too favourable for the four in which HF replaces a borate's OH, and 6 (47%) off on average for the rest.", {"for": ["HF"], "about": "Against the NBS tables (Wagman et al., J. Phys. Chem. Ref. Data 11, Suppl. 2, 1982), ωB97M-V in SMD hydrates a lone HF 14 kJ/mol (43%) too weakly, and a water 4 kJ/mol (16%) too strongly, which by itself makes the side with HF too high."}], "members": [{"member": "water", "ωB97M-V": 22.1, "PBE0-D3(BJ)": 33.1, "r²SCAN-D4": 24.9, "LC-ωPBE-D3(BJ)": 20.2, "CCSD(T)": 21.9, "ωB97M-V in C-PCM": 24.3}, {"member": "HF", "ωB97M-V": -19.4, "PBE0-D3(BJ)": -7.4, "r²SCAN-D4": -18.3, "LC-ωPBE-D3(BJ)": -23.5, "CCSD(T)": -17.1, "ωB97M-V in C-PCM": -15.3}, {"member": "H₂O₂, as an oxidant", "ωB97M-V": -296.6, "PBE0-D3(BJ)": -282.3, "r²SCAN-D4": -287.9, "LC-ωPBE-D3(BJ)": -300.1, "CCSD(T)": -305.8, "ωB97M-V in C-PCM": -290.0}], "agreement": {"margin": 4.0, "all methods": {"on_each_member's_sign": {"agree": 3, "disagree": 0}, "on_each_pair's_order": {"agree": 3, "disagree": 0}}, "PBE0-D3(BJ) against ωB97M-V": {"on_each_member's_sign": {"agree": 3, "disagree": 0}, "on_each_pair's_order": {"agree": 3, "disagree": 0}, "mean_difference": 12.4, "mean_absolute_difference_as_percent_of_the_mean_size": 11.0, "mean_absolute_difference_in_changes_between_members_as_percent_of_their_mean_size": 1.0}, "r²SCAN-D4 against ωB97M-V": {"on_each_member's_sign": {"agree": 3, "disagree": 0}, "on_each_pair's_order": {"agree": 3, "disagree": 0}, "mean_difference": 4.2, "mean_absolute_difference_as_percent_of_the_mean_size": 3.7, "mean_absolute_difference_in_changes_between_members_as_percent_of_their_mean_size": 2.4}, "LC-ωPBE-D3(BJ) against ωB97M-V": {"on_each_member's_sign": {"agree": 3, "disagree": 0}, "on_each_pair's_order": {"agree": 3, "disagree": 0}, "mean_difference": -3.17, "mean_absolute_difference_as_percent_of_the_mean_size": 2.8, "mean_absolute_difference_in_changes_between_members_as_percent_of_their_mean_size": 0.7}, "CCSD(T) against ωB97M-V": {"on_each_member's_sign": {"agree": 3, "disagree": 0}, "on_each_pair's_order": {"agree": 3, "disagree": 0}, "mean_difference": -2.37, "mean_absolute_difference_as_percent_of_the_mean_size": 3.5, "mean_absolute_difference_in_changes_between_members_as_percent_of_their_mean_size": 3.6}, "ωB97M-V in C-PCM against ωB97M-V": {"on_each_member's_sign": {"agree": 3, "disagree": 0}, "on_each_pair's_order": {"agree": 3, "disagree": 0}, "mean_difference": 4.3, "mean_absolute_difference_as_percent_of_the_mean_size": 3.8, "mean_absolute_difference_in_changes_between_members_as_percent_of_their_mean_size": 1.4}}}]}